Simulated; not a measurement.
{"formula": "Na3GaF6", "space_group": "P2_1/c", "property": "surface energy and band edges", "of": {"face": "(0 1 0)", "termination": "F, with F at 0.56 Å beneath it as cut"}, "method": {"name": "r²SCAN on a slab, with HSE06 for the band edges that are marked so", "program": "dft", "known_error": "In our tests on ten faces, ionisation energies were on average 0.4 eV off in HSE06 and 0.8 in r²SCAN, and up to 1.1 and 1.7 too low (MgO), and seven faces' affinities 0.3 and 0.4 eV off on average, and up to 0.9 and 1.2; the surface energy is untested."}, "notes": ["The band edges are the crystal's own, and leave out the face's states in the gap.", "The cut isn't flat, but goes round some atoms.", "The cut breaks 28.3 Na–F (2.21 to 2.91 Å) bonds per nm², for the two new faces together.", "The slab is bare and stoichiometric. A learned potential (PET-OMat) chose its cut and starting positions, from which r²SCAN relaxed it, with its middle held. A reconstruction may have been missed.", "The remaining notes are on the crystal's structure and ground state.", "The gap of a halide in r²SCAN is typically 25 to 35% too narrow, by our tests."], "caution": "Some of these results are doubtful; see the notes after them.", "values": {"surface_energy_J_per_m2": 0.57, "ionisation_energy_eV": 9.43, "electron_affinity_eV": 2.27, "ionisation_energy_hse06_eV": 10.57, "electron_affinity_hse06_eV": 1.97, "gap_at_face_eV": 6.37, "filled_surface_states_above_valence_top_eV": 0.78, "tensile_surface_stress_averaged_over_directions_N_per_m": -0.1, "outer_atoms_move_out_from_slab_middle_A": {"F": -0.17}}, "structure": {"cell": {"a": 5.418, "b": 5.68, "c": 9.478, "beta": 124.32}, "sites": [["Na", "2a", 0, 0, 0], ["Na", "4e", 0.2255, 0.0613, 0.7449], ["Ga", "2d", 0.5, 0, 0.5], ["F", "4e", 0.1636, 0.1774, 0.4479], ["F", "4e", 0.2608, 0.7232, 0.4281], ["F", "4e", 0.3928, 0.0547, 0.2745]], "relaxed_in": "r²SCAN", "starting_structure": "a calculated one from the Open Quantum Materials Database", "slab": {"atoms": 60, "thickness_A": 17.0, "surface_cell": {"a": 5.42, "b": 7.83, "gamma": 90.5}}}, "ground_state": {"method": "r²SCAN", "program": "dft", "energy_above_hull_meV_per_atom": 0, "magnetic_order": "none"}, "notes_on_the_results": {"notes": ["The gap is wider than any in our tests, so the band edges may be off by more than in those."]}, "run_times": {"this_property": ["The learned potential PET-OMat, first guess at the structure, which DFT may not use (20 atoms): 12 s on 4 vCPUs (AMD EPYC).", "The learned potential PET-OMat, screening and relaxations of candidate slabs, 4 runs (at most 128 atoms): from 2.0 min (1 face) to 17 min (14 faces) on 16 vCPUs (AMD EPYC), summing to 24 min.", "r²SCAN relaxation in a fixed cell, 8 runs (9 k-points, cell with vacuum): from 19 s (40 atoms, 5 steps) to 59 s (60 atoms, 9 steps) on 16 vCPUs (AMD EPYC), summing to 4.1 min.", "r²SCAN single point, 8 runs (cell with vacuum): from 14 s to 28 s (both of those: 40 atoms, 12 k-points) on 16 vCPUs, summing to 2.8 min.", "r²SCAN single point, 7 runs: from 11 s (20 atoms, 60 k-points) to 36 s (40 atoms, 6 k-points, cell with vacuum) on 4 vCPUs, summing to 2.7 min.", "r²SCAN single point with band energies, 4 runs (60 atoms, cell with vacuum): from 48 s (16 k-points, bands at 28 k-points) to 1.7 min (12 k-points, bands at 29 k-points) on 16 vCPUs (AMD EPYC), summing to 4.2 min.", "r²SCAN single point with band energies, 2 runs (20 atoms, bands at 1 k-point): 8 s (24 k-points) and 8 s (36 k-points) on 4 vCPUs (AMD EPYC).", "HSE06 single point, 5 runs: from 14 s (20 atoms, 24 k-points) to 61 s (40 atoms, 6 k-points, cell with vacuum) on 16 vCPUs (AMD EPYC), summing to 4.0 min.", "Together these used 11 vCPU-hours.", "These runs were for 4 cuts of its faces together."]}}